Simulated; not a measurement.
{"material": "amorphous Nb₀.₇Ti₀.₃O₂.₃₅ on InGaAs₂", "family": "amorphous insulators on silicon, germanium and other cubic channels", "design": {"channel": "InGaAs2", "host": "Nb", "guest": "Ti", "share": 0.3, "nitrogen": 0}, "what": "one periodic stack of amorphous Nb₀.₇Ti₀.₃O₂.₃₅ and InGaAs₂(001), with two interfaces", "formula": "Ga24In24Nb28Ti12As40O106", "method": "A stack is periodic, with two abrupt interfaces on InGaAs₂(001), and has no native oxide, interlayer, hydrogen or fixed charge. Both of the channel's faces end in Ga and In. The insulator has just enough extra anions to take the electrons of the faces' cut bonds. The channel is an unstrained, ordered cell of eight atoms, and not a random alloy. The insulator was melted and quenched between the faces by the learned potential PET-MAD, with every mass set to 25 u, under restraints that keep the channel whole, its back bonds free of anions, the anions apart and the film unpolarised. Then r²SCAN relaxed it for up to about eight steps at one k-point, with the channel's inner planes held, and lined up the two sides by the potentials at their atoms. The insulator's edges are medians over 6 cells of the glass alone, which PET-MAD quenched and r²SCAN relaxed. They are from PBE0 with 1/ε∞ of exact exchange, in one snapshot of PET-MAD's zero-point and 300 K vibrations. The channel's edges are HSE06's at r²SCAN's lattice, with the valence edge raised as spin–orbit coupling raises r²SCAN's. The code is our DFT code, but for the channel's lattice and spin–orbit shift and the glass's ε∞, which are VASP's.", "check_against_measurements": {"summary": "This method failed its check, against internal photoemission from one group on 12 channels and photoemission from seven groups on silicon. Between channels, a change in the insulator's conduction edge over the channel's valence edge was 0.68 eV off (root mean square), where 0.5 was allowed and predicting no change gives 0.70. A change of insulator was 0.69 eV off for electrons, against 0.64, and 0.87 for holes, against 0.92. Without silica, both were about twice as far off as predicting no change. Against internal photoemission, the conduction edges of insulators other than silica lay 0.5 eV too low on silicon, on average, and 0.5 eV too high on germanium. Barriers for holes were 0.7 eV too high on average, and Al₂O₃'s and HfO₂'s on silicon 0.9 to 2.3 eV too high. Nine of the alloy channels weren't compared, SiGe among them. The channel's gap, which the barrier for electrons subtracts, is unchecked, as are the density, the permittivity and the bonds.", "properties": {}}, "caveats": ["The potential feels no long-range field, and it sets where the ions near the interface end up, and so the interface's dipole. Melting eight pairs again in r²SCAN moved their mean barriers by up to 0.7 eV, and the standard errors leave that out.", "A stack has a gap if r²SCAN gives it over 0.3 eV at its one k-point. The others are averaged in, and the mean is unsound if they are the majority.", "By our own rule, a cell is partly crystallised if its cations' strongest Bragg peak is over half a perfect crystal's. Glassy ones have 0.15 to 0.4 of it, and some lie between.", "The hybrid's gaps of these glasses can miss those of real films by about 2 eV either way. Silica's is 9.9 eV against a measured 8.9 (Afanas'ev and Stesmans, 2000)."], "this_stack": {"electron_barrier_ev": 0.998, "hole_barrier_ev": 3.793, "r2scan_gap_at_one_k_point_ev": 0.991}, "mean_of_all_stacks": {"electron_barrier_ev": 1.396, "hole_barrier_ev": 3.396, "percent_with_a_gap": 100.0}, "partly_crystallised": false, "strongest_bragg_peak_of_the_cations": 0.256, "mean_atom_of_the_channel_faces": {"bonds_to_insulator_anions": 2.25, "bonds_to_insulator_cations": 0.188, "bonds_along_the_face": 0.0, "share_with_under_four_bonds": 0.062}, "largest_force_left_ev_angstrom": 0.25, "quench_ps": 13.8, "structure_from_learned_potential": {"lattice_angstrom": [[11.782, 0.0, 0.0], [0.0, 11.782, 0.0], [0.0, 0.0, 37.391]], "sites_fractional": [["Ga", 0.0113, 0.0059, 0.383], ["In", 0.2192, 0.2372, 0.3991], ["Ga", 0.9756, 0.4964, 0.3875], ["In", 0.2753, 0.7771, 0.3967], ["Ga", 0.4703, 0.9804, 0.38], ["In", 0.7973, 0.2623, 0.404], ["Ga", 0.522, 0.5135, 0.3905], ["In", 0.7246, 0.7247, 0.3936], ["As", 0.1105, 0.374, 0.355], ["As", 0.3786, 0.1457, 0.3557], ["As", 0.1202, 0.8625, 0.3527], ["As", 0.3842, 0.6292, 0.356], ["As", 0.6296, 0.3644, 0.3588], ["As", 0.8821, 0.1332, 0.3523], ["As", 0.6191, 0.8722, 0.3525], ["As", 0.8757, 0.6324, 0.3509], ["Ga", 0.0004, 0.2499, 0.3137], ["In", 0.2503, 0.0028, 0.3159], ["Ga", 0.0, 0.7486, 0.3136], ["In", 0.2506, 0.5022, 0.3165], ["Ga", 0.508, 0.2576, 0.3164], ["In", 0.751, 0.0028, 0.3145], ["Ga", 0.4974, 0.7481, 0.3145], ["In", 0.7443, 0.4937, 0.3154], ["As", 0.1151, 0.125, 0.2757], ["As", 0.385, 0.375, 0.2757], ["As", 0.1151, 0.625, 0.2757], ["As", 0.385, 0.875, 0.2757], ["As", 0.6151, 0.125, 0.2757], ["As", 0.885, 0.375, 0.2757], ["As", 0.6151, 0.625, 0.2757], ["As", 0.885, 0.875, 0.2757], ["Ga", 0.0, 0.0, 0.2363], ["In", 0.25, 0.25, 0.2363], ["Ga", 0.0, 0.5, 0.2363], ["In", 0.25, 0.75, 0.2363], ["Ga", 0.5, 0.0, 0.2363], ["In", 0.75, 0.25, 0.2363], ["Ga", 0.5, 0.5, 0.2363], ["In", 0.75, 0.75, 0.2363], ["As", 0.1151, 0.375, 0.1969], ["As", 0.385, 0.125, 0.1969], ["As", 0.1151, 0.875, 0.1969], ["As", 0.385, 0.625, 0.1969], ["As", 0.6151, 0.375, 0.1969], ["As", 0.885, 0.125, 0.1969], ["As", 0.6151, 0.875, 0.1969], ["As", 0.885, 0.625, 0.1969], ["Ga", 0.0, 0.25, 0.1575], ["In", 0.25, 0.0, 0.1575], ["Ga", 0.0, 0.75, 0.1575], ["In", 0.25, 0.5, 0.1575], ["Ga", 0.5, 0.25, 0.1575], ["In", 0.75, 0.0, 0.1575], ["Ga", 0.5, 0.75, 0.1575], ["In", 0.75, 0.5, 0.1575], ["As", 0.1151, 0.125, 0.1182], ["As", 0.385, 0.375, 0.1182], ["As", 0.1151, 0.625, 0.1182], ["As", 0.385, 0.875, 0.1182], ["As", 0.6151, 0.125, 0.1182], ["As", 0.885, 0.375, 0.1182], ["As", 0.6151, 0.625, 0.1182], ["As", 0.885, 0.875, 0.1182], ["Ga", 0.0022, 0.9984, 0.0801], ["In", 0.2451, 0.253, 0.0768], ["Ga", 0.9995, 0.4966, 0.0785], ["In", 0.2447, 0.7543, 0.0772], ["Ga", 0.4928, 0.0049, 0.0777], ["In", 0.7461, 0.2523, 0.0749], ["Ga", 0.5021, 0.4968, 0.0806], ["In", 0.7517, 0.7493, 0.0787], ["As", 0.1273, 0.3952, 0.0379], ["As", 0.3615, 0.1134, 0.0351], ["As", 0.1006, 0.8728, 0.0373], ["As", 0.3837, 0.6174, 0.0434], ["As", 0.5964, 0.3755, 0.0375], ["As", 0.9003, 0.1277, 0.0413], ["As", 0.6219, 0.887, 0.0404], ["As", 0.867, 0.6071, 0.0389], ["Ga", 0.0173, 0.263, 0.0019], ["In", 0.1897, 0.025, 0.9927], ["Ga", 0.9686, 0.7429, 0.0026], ["In", 0.2868, 0.5068, 0.9903], ["Ga", 0.4492, 0.2613, 0.9981], ["In", 0.7777, 0.9935, 0.0018], ["Ga", 0.5111, 0.7398, 0.0118], ["In", 0.7047, 0.515, 0.9938], ["O", 0.2002, 0.4889, 0.8944], ["O", 0.1801, 0.04, 0.6107], ["O", 0.8771, 0.2803, 0.5572], ["O", 0.4337, 0.4547, 0.4276], ["O", 0.0546, 0.2236, 0.8131], ["O", 0.1413, 0.9961, 0.475], ["Nb", 0.709, 0.8766, 0.5477], ["Nb", 0.8745, 0.7449, 0.6181], ["Nb", 0.9476, 0.4869, 0.6697], ["O", 0.8326, 0.526, 0.9556], ["O", 0.1644, 0.43, 0.7935], ["O", 0.0007, 0.9845, 0.9393], ["O", 0.6819, 0.1538, 0.4292], ["Nb", 0.1729, 0.8494, 0.4883], ["O", 0.9289, 0.2894, 0.96], ["O", 0.0115, 0.8281, 0.8829], ["O", 0.046, 0.5667, 0.706], ["Nb", 0.2813, 0.7728, 0.9478], ["O", 0.9705, 0.4809, 0.9036], ["Nb", 0.2832, 0.5283, 0.7936], ["O", 0.2348, 0.9207, 0.95], ["O", 0.1647, 0.2906, 0.7355], ["Nb", 0.5784, 0.4193, 0.8013], ["O", 0.0878, 0.2621, 0.5879], ["O", 0.7823, 0.057, 0.9462], ["Nb", 0.3264, 0.5802, 0.8915], ["O", 0.5758, 0.3338, 0.8918], ["O", 0.8741, 0.7905, 0.816], ["O", 0.0103, 0.7315, 0.5892], ["O", 0.4265, 0.3702, 0.5242], ["O", 0.0087, 0.3457, 0.6782], ["O", 0.8614, 0.4276, 0.628], ["O", 0.0286, 0.1809, 0.5168], ["O", 0.6206, 0.6175, 0.9085], ["O", 0.6243, 0.5276, 0.8328], ["O", 0.8191, 0.8437, 0.9057], ["Nb", 0.2064, 0.5633, 0.5166], ["O", 0.8286, 0.4716, 0.7032], ["Nb", 0.2267, 0.9125, 0.5848], ["O", 0.0773, 0.1491, 0.9714], ["O", 0.2059, 0.7759, 0.4471], ["O", 0.04, 0.7091, 0.7672], ["Nb", 0.889, 0.8868, 0.4661], ["O", 0.9569, 0.9734, 0.4285], ["Nb", 0.9558, 0.1504, 0.8476], ["O", 0.1446, 0.9085, 0.545], ["O", 0.7274, 0.1907, 0.5057], ["O", 0.1685, 0.2387, 0.4532], ["O", 0.5403, 0.304, 0.4677], ["O", 0.117, 0.0945, 0.4061], ["O", 0.809, 0.6466, 0.7568], ["Nb", 0.8454, 0.4607, 0.5792], ["O", 0.9649, 0.3753, 0.4937], ["O", 0.4356, 0.7954, 0.9699], ["O", 0.9401, 0.87, 0.6498], ["O", 0.2879, 0.6094, 0.8346], ["O", 0.8256, 0.6136, 0.5876], ["Ti", 0.608, 0.4865, 0.8824], ["O", 0.1837, 0.2168, 0.6624], ["O", 0.6032, 0.6622, 0.9779], ["Nb", 0.0516, 0.1307, 0.4562], ["Nb", 0.8566, 0.1373, 0.5277], ["O", 0.5697, 0.9415, 0.5451], ["O", 0.8744, 0.0454, 0.8852], ["Nb", 0.0024, 0.9076, 0.6942], ["O", 0.7238, 0.9313, 0.8533], ["O", 0.5733, 0.5491, 0.4889], ["Nb", 0.9462, 0.137, 0.9327], ["O", 0.0102, 0.7056, 0.9516], ["O", 0.6151, 0.2895, 0.8239], ["Ti", 0.7, 0.5845, 0.5149], ["Ti", 0.0799, 0.2228, 0.7009], ["O", 0.0829, 0.5516, 0.6371], ["Nb", 0.0404, 0.3181, 0.5427], ["Nb", 0.4641, 0.4438, 0.4763], ["Ti", 0.9456, 0.842, 0.9337], ["O", 0.8243, 0.2209, 0.838], ["O", 0.1925, 0.3671, 0.5287], ["O", 0.4117, 0.7443, 0.9018], ["Nb", 0.1358, 0.6416, 0.6019], ["O", 0.366, 0.5825, 0.9413], ["O", 0.0693, 0.5651, 0.4952], ["Ti", 0.6173, 0.1726, 0.4708], ["O", 0.2136, 0.5523, 0.5697], ["Nb", 0.9429, 0.4969, 0.4647], ["Ti", 0.1963, 0.1955, 0.6157], ["Ti", 0.898, 0.7632, 0.7692], ["Ti", 0.1257, 0.6692, 0.7296], ["O", 0.621, 0.6058, 0.4119], ["Nb", 0.6677, 0.2098, 0.9525], ["O", 0.3836, 0.9052, 0.4093], ["O", 0.6928, 0.3676, 0.955], ["O", 0.2568, 0.6175, 0.7517], ["O", 0.3186, 0.5212, 0.4845], ["O", 0.6397, 0.1236, 0.8937], ["O", 0.9329, 0.2079, 0.4373], ["O", 0.3684, 0.9482, 0.5698], ["O", 0.8687, 0.6473, 0.6557], ["O", 0.0078, 0.8083, 0.4868], ["O", 0.8058, 0.2409, 0.9119], ["O", 0.3457, 0.1377, 0.5249], ["O", 0.2206, 0.7027, 0.9853], ["O", 0.0402, 0.5549, 0.4281], ["O", 0.1245, 0.4929, 0.9633], ["O", 0.1219, 0.8045, 0.7021], ["Nb", 0.4272, 0.0005, 0.5204], ["O", 0.4482, 0.4999, 0.8739], ["O", 0.8083, 0.0213, 0.5566], ["O", 0.7581, 0.4231, 0.8821], ["O", 0.6752, 0.4334, 0.7619], ["O", 0.3189, 0.2535, 0.591], ["O", 0.5246, 0.054, 0.4837], ["O", 0.8103, 0.7951, 0.4357], ["O", 0.1946, 0.6958, 0.9093], ["O", 0.6959, 0.1695, 0.9981], ["O", 0.0281, 0.1909, 0.8924], ["O", 0.991, 0.4731, 0.5607], ["O", 0.7212, 0.4662, 0.5455], ["Ti", 0.8144, 0.4935, 0.7503], ["O", 0.935, 0.4311, 0.7731], ["O", 0.765, 0.8877, 0.5013], ["Nb", 0.0821, 0.5682, 0.9249], ["O", 0.5135, 0.1961, 0.9566], ["O", 0.2269, 0.7161, 0.5205], ["Nb", 0.541, 0.7335, 0.932], ["O", 0.8217, 0.5834, 0.4843], ["O", 0.8699, 0.8473, 0.9795], ["O", 0.4223, 0.4448, 0.7881], ["O", 0.7588, 0.8328, 0.5969], ["O", 0.6793, 0.7186, 0.5374], ["O", 0.6049, 0.8768, 0.9229], ["Nb", 0.898, 0.8873, 0.8559], ["Nb", 0.707, 0.9803, 0.8993], ["O", 0.9083, 0.0465, 0.4883], ["O", 0.968, 0.2259, 0.7398], ["O", 0.3433, 0.3504, 0.9802], ["O", 0.9041, 0.8738, 0.7323], ["Nb", 0.0483, 0.3147, 0.772], ["O", 0.3411, 0.9009, 0.4969], ["O", 0.9696, 0.0034, 0.8265], ["Ti", 0.6984, 0.2674, 0.8722], ["Ti", 0.3232, 0.2815, 0.5428], ["Ti", 0.848, 0.4073, 0.928], ["O", 0.0476, 0.0564, 0.6954], ["O", 0.8691, 0.4246, 0.4204], ["O", 0.2287, 0.7685, 0.6122]]}, "structure_after_r2scan": {"lattice_angstrom": [[11.782, 0.0, 0.0], [0.0, 11.782, 0.0], [0.0, 0.0, 37.391]], "sites_fractional": [["Ga", 0.0168, 0.9961, 0.3842], ["In", 0.2282, 0.2335, 0.3974], ["Ga", 0.9801, 0.4945, 0.3903], ["In", 0.2865, 0.7777, 0.3952], ["Ga", 0.4763, 0.982, 0.3807], ["In", 0.8061, 0.2533, 0.4045], ["Ga", 0.5359, 0.5137, 0.3898], ["In", 0.7277, 0.7267, 0.3947], ["As", 0.1122, 0.3732, 0.3563], ["As", 0.386, 0.1452, 0.3549], ["As", 0.1254, 0.8581, 0.3524], ["As", 0.3917, 0.626, 0.356], ["As", 0.6376, 0.3619, 0.3585], ["As", 0.8888, 0.1263, 0.3534], ["As", 0.6219, 0.8711, 0.3528], ["As", 0.8821, 0.6328, 0.3535], ["Ga", 0.0014, 0.2504, 0.3141], ["In", 0.2519, 0.0037, 0.3158], ["Ga", 0.0008, 0.7486, 0.3134], ["In", 0.2515, 0.5026, 0.3167], ["Ga", 0.5124, 0.2613, 0.3156], ["In", 0.7518, 0.0034, 0.3146], ["Ga", 0.499, 0.7483, 0.3143], ["In", 0.7488, 0.4974, 0.3158], ["As", 0.1151, 0.125, 0.2757], ["As", 0.385, 0.375, 0.2757], ["As", 0.1151, 0.625, 0.2757], ["As", 0.385, 0.875, 0.2757], ["As", 0.6151, 0.125, 0.2757], ["As", 0.885, 0.375, 0.2757], ["As", 0.6151, 0.625, 0.2757], ["As", 0.885, 0.875, 0.2757], ["Ga", 0.0, 0.0, 0.2363], ["In", 0.25, 0.25, 0.2363], ["Ga", 0.0, 0.5, 0.2363], ["In", 0.25, 0.75, 0.2363], ["Ga", 0.5, 0.0, 0.2363], ["In", 0.75, 0.25, 0.2363], ["Ga", 0.5, 0.5, 0.2363], ["In", 0.75, 0.75, 0.2363], ["As", 0.1151, 0.375, 0.1969], ["As", 0.385, 0.125, 0.1969], ["As", 0.1151, 0.875, 0.1969], ["As", 0.385, 0.625, 0.1969], ["As", 0.6151, 0.375, 0.1969], ["As", 0.885, 0.125, 0.1969], ["As", 0.6151, 0.875, 0.1969], ["As", 0.885, 0.625, 0.1969], ["Ga", 0.0, 0.25, 0.1575], ["In", 0.25, 0.0, 0.1575], ["Ga", 0.0, 0.75, 0.1575], ["In", 0.25, 0.5, 0.1575], ["Ga", 0.5, 0.25, 0.1575], ["In", 0.75, 0.0, 0.1575], ["Ga", 0.5, 0.75, 0.1575], ["In", 0.75, 0.5, 0.1575], ["As", 0.1151, 0.125, 0.1182], ["As", 0.385, 0.375, 0.1182], ["As", 0.1151, 0.625, 0.1182], ["As", 0.385, 0.875, 0.1182], ["As", 0.6151, 0.125, 0.1182], ["As", 0.885, 0.375, 0.1182], ["As", 0.6151, 0.625, 0.1182], ["As", 0.885, 0.875, 0.1182], ["Ga", 0.0024, 0.9989, 0.0798], ["In", 0.2479, 0.2507, 0.0769], ["Ga", 0.9997, 0.4972, 0.079], ["In", 0.2451, 0.7549, 0.0776], ["Ga", 0.4943, 0.0034, 0.0779], ["In", 0.7462, 0.2518, 0.0757], ["Ga", 0.5022, 0.4967, 0.0808], ["In", 0.7527, 0.7486, 0.0789], ["As", 0.1281, 0.3959, 0.0391], ["As", 0.3657, 0.1109, 0.0354], ["As", 0.1021, 0.8722, 0.0371], ["As", 0.3845, 0.618, 0.0439], ["As", 0.5974, 0.3747, 0.038], ["As", 0.9017, 0.1312, 0.0413], ["As", 0.625, 0.8869, 0.0404], ["As", 0.8701, 0.6073, 0.0388], ["Ga", 0.0215, 0.2632, 0.0028], ["In", 0.1942, 0.0242, 0.9937], ["Ga", 0.9718, 0.7431, 0.0024], ["In", 0.2818, 0.5061, 0.9925], ["Ga", 0.4503, 0.2645, 0.9997], ["In", 0.7814, 0.9935, 0.0022], ["Ga", 0.5157, 0.7375, 0.0132], ["In", 0.7106, 0.5125, 0.9952], ["O", 0.203, 0.4869, 0.895], ["O", 0.2033, 0.0116, 0.6123], ["O", 0.8698, 0.2628, 0.5588], ["O", 0.4528, 0.4492, 0.4272], ["O", 0.0629, 0.2118, 0.8125], ["O", 0.1396, 0.9926, 0.4806], ["Nb", 0.7189, 0.8418, 0.5509], ["Nb", 0.8882, 0.714, 0.616], ["Nb", 0.9612, 0.4711, 0.67], ["O", 0.835, 0.5271, 0.9557], ["O", 0.1761, 0.414, 0.7914], ["O", 0.0092, 0.984, 0.9392], ["O", 0.6754, 0.1688, 0.43], ["Nb", 0.181, 0.8401, 0.4881], ["O", 0.9356, 0.2893, 0.9603], ["O", 0.0124, 0.8258, 0.8822], ["O", 0.0534, 0.5521, 0.7077], ["Nb", 0.2888, 0.7739, 0.9478], ["O", 0.9745, 0.4817, 0.9038], ["Nb", 0.2923, 0.5161, 0.7931], ["O", 0.2445, 0.9212, 0.9508], ["O", 0.1761, 0.2669, 0.7347], ["Nb", 0.5894, 0.4105, 0.8014], ["O", 0.0863, 0.2144, 0.5846], ["O", 0.7914, 0.0573, 0.9462], ["Nb", 0.3311, 0.5756, 0.8936], ["O", 0.5844, 0.3378, 0.8939], ["O", 0.8744, 0.7876, 0.815], ["O", 0.0342, 0.7119, 0.591], ["O", 0.42, 0.3744, 0.5304], ["O", 0.0185, 0.3298, 0.6792], ["O", 0.8708, 0.41, 0.6289], ["O", 0.0019, 0.1502, 0.5149], ["O", 0.6297, 0.6188, 0.9091], ["O", 0.6358, 0.5215, 0.8317], ["O", 0.8214, 0.8431, 0.9055], ["Nb", 0.2071, 0.5425, 0.5149], ["O", 0.8397, 0.4565, 0.7031], ["Nb", 0.2526, 0.886, 0.5859], ["O", 0.0803, 0.1478, 0.9726], ["O", 0.215, 0.7805, 0.4453], ["O", 0.0459, 0.6934, 0.7691], ["Nb", 0.8967, 0.8758, 0.4683], ["O", 0.9735, 0.9619, 0.4317], ["Nb", 0.963, 0.1463, 0.848], ["O", 0.1677, 0.875, 0.5467], ["O", 0.7006, 0.1934, 0.5088], ["O", 0.1765, 0.2304, 0.4522], ["O", 0.4916, 0.2701, 0.4705], ["O", 0.1253, 0.0893, 0.4051], ["O", 0.8169, 0.6303, 0.7578], ["Nb", 0.8542, 0.4243, 0.5797], ["O", 0.9668, 0.3559, 0.4949], ["O", 0.4417, 0.7904, 0.9707], ["O", 0.9566, 0.8455, 0.6496], ["O", 0.2911, 0.5944, 0.8339], ["O", 0.8488, 0.591, 0.5863], ["Ti", 0.613, 0.4891, 0.882], ["O", 0.1852, 0.1982, 0.6604], ["O", 0.6098, 0.6621, 0.9788], ["Nb", 0.0647, 0.121, 0.4547], ["Nb", 0.8307, 0.1219, 0.5263], ["O", 0.5853, 0.9162, 0.5392], ["O", 0.88, 0.0436, 0.8854], ["Nb", 0.0114, 0.8877, 0.6934], ["O", 0.7263, 0.9359, 0.8536], ["O", 0.5706, 0.5162, 0.492], ["Nb", 0.9524, 0.1366, 0.9333], ["O", 0.0141, 0.707, 0.9512], ["O", 0.6217, 0.284, 0.8262], ["Ti", 0.6934, 0.5584, 0.5185], ["Ti", 0.0886, 0.2021, 0.7004], ["O", 0.0995, 0.5303, 0.6386], ["Nb", 0.0399, 0.2848, 0.5407], ["Nb", 0.4532, 0.4235, 0.4753], ["Ti", 0.9489, 0.8432, 0.9336], ["O", 0.8343, 0.2214, 0.8392], ["O", 0.1906, 0.3274, 0.5281], ["O", 0.4202, 0.7379, 0.9045], ["Nb", 0.1558, 0.6195, 0.603], ["O", 0.3657, 0.5677, 0.9421], ["O", 0.062, 0.5473, 0.501], ["Ti", 0.6044, 0.1636, 0.4706], ["O", 0.2199, 0.5315, 0.5675], ["Nb", 0.9404, 0.4811, 0.467], ["Ti", 0.2012, 0.1687, 0.6141], ["Ti", 0.9039, 0.7491, 0.7691], ["Ti", 0.1326, 0.6566, 0.7311], ["O", 0.6284, 0.6057, 0.4141], ["Nb", 0.6662, 0.2093, 0.9523], ["O", 0.3871, 0.909, 0.4099], ["O", 0.7039, 0.3635, 0.9577], ["O", 0.2654, 0.6095, 0.7522], ["O", 0.3009, 0.4811, 0.4793], ["O", 0.6443, 0.1264, 0.897], ["O", 0.9349, 0.1906, 0.4409], ["O", 0.3894, 0.9269, 0.5691], ["O", 0.8807, 0.6265, 0.6559], ["O", 0.0225, 0.7939, 0.4856], ["O", 0.813, 0.2421, 0.9123], ["O", 0.3799, 0.1255, 0.527], ["O", 0.2239, 0.7028, 0.9842], ["O", 0.0386, 0.5485, 0.4329], ["O", 0.1217, 0.4945, 0.9639], ["O", 0.1332, 0.7889, 0.7034], ["Nb", 0.4472, 0.9827, 0.5183], ["O", 0.4568, 0.5022, 0.8738], ["O", 0.79, 0.0126, 0.5574], ["O", 0.7654, 0.4235, 0.8822], ["O", 0.6885, 0.4165, 0.7624], ["O", 0.3206, 0.2389, 0.5925], ["O", 0.5352, 0.0277, 0.4781], ["O", 0.8028, 0.7959, 0.4402], ["O", 0.2031, 0.6944, 0.909], ["O", 0.6868, 0.1558, 0.997], ["O", 0.0343, 0.1882, 0.8927], ["O", 0.0017, 0.4355, 0.5633], ["O", 0.7209, 0.4469, 0.5507], ["Ti", 0.8257, 0.478, 0.75], ["O", 0.9471, 0.4168, 0.7726], ["O", 0.8237, 0.8275, 0.5164], ["Nb", 0.086, 0.569, 0.9247], ["O", 0.512, 0.21, 0.9566], ["O", 0.2397, 0.6915, 0.5133], ["Nb", 0.5528, 0.7346, 0.9334], ["O", 0.8171, 0.5599, 0.4884], ["O", 0.874, 0.8482, 0.9793], ["O", 0.434, 0.4372, 0.7886], ["O", 0.7696, 0.8093, 0.5994], ["O", 0.6636, 0.6903, 0.5417], ["O", 0.612, 0.8806, 0.925], ["Nb", 0.8981, 0.8842, 0.8553], ["Nb", 0.7132, 0.9829, 0.8999], ["O", 0.8449, 0.0213, 0.4872], ["O", 0.9767, 0.2112, 0.7392], ["O", 0.333, 0.3457, 0.9852], ["O", 0.9095, 0.8527, 0.7308], ["Nb", 0.0599, 0.2996, 0.7708], ["O", 0.3479, 0.8901, 0.4972], ["O", 0.9711, 0.9991, 0.8266], ["Ti", 0.708, 0.2717, 0.8736], ["Ti", 0.3323, 0.2659, 0.5442], ["Ti", 0.8541, 0.4074, 0.9288], ["O", 0.0542, 0.0374, 0.6956], ["O", 0.8739, 0.4138, 0.4222], ["O", 0.2571, 0.7398, 0.6126]]}, "definitions": "The barrier for holes is the channel's valence edge less the insulator's, and that for electrons is the insulator's conduction edge less the channel's. By our own rule, the glass's valence edge passes over one filled level for every 20 anions, which in oxides usually puts it 0.2 to 0.7 eV under the highest, and with nitrogen can put it further. Its conduction edge passes over up to as many empty levels that are spread over fewer than ten atoms.", "run_times": ["r²SCAN and HSE06 on the channel's crystal in our DFT code (8 atoms): 279 s on 16 vCPUs (AMD EPYC).", "melt, quench and vibrations of the glass with PET-MAD, 6 runs (104 atoms): 1,770 to 3,631 s each on 4 vCPUs (AMD EPYC).", "r²SCAN relaxation of the glass in our DFT code, 6 runs (104 atoms): 393 to 1,127 s each on 16 vCPUs (AMD EPYC, Intel Xeon).", "levels of the glass in our DFT code, once with HSE06 and twice with dielectric-dependent PBE0, 6 runs (104 atoms): 400 to 1,163 s each on 16 vCPUs (AMD EPYC, Intel Xeon).", "melt and quench of the insulator on the channel with PET-MAD, 10 runs (234 atoms): 560 to 1,214 s each on 16 vCPUs (AMD EPYC, Intel Xeon).", "r²SCAN relaxation of the stack in our DFT code, 10 runs (234 atoms): 339 to 1,040 s each on 16 vCPUs (AMD EPYC, Intel Xeon)."]}